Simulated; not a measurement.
{"material": "amorphous TiO₂", "defect": "Pd in place of Ti", "method": "These results are calculated by density functional theory, in the hybrid HSE06 unless a key names another functional. The film is modelled by 6 periodic cells, with no surface, which were chosen from 8 for a low energy and a wide gap. First the learned potential PET-MAD-S 1.6 quenched them from the melt at about 50 K/ps, with springs to keep hot anions from pairing. r²SCAN then aged each by keeping whichever of over 100 local disturbances lowered it, and r²SCAN+rVV10 relaxed it to zero stress. Plain r²SCAN then relaxed its atoms once more. Each site is a random Ti atom of a cell. The film only relaxes about the defect, and isn't melted or annealed with it, so an impurity that was there during growth may be bonded otherwise. Our plane-wave PAW DFT code relaxed each charge at fixed volume and spin, first in r²SCAN (500 eV) from distorted starts and from the neighbouring charges' structures, and then in HSE06 (450 eV) from the best of those, at Γ. Spin–orbit coupling and zero-point motion are left out. Charged cells have Kumagai and Oba's correction, and vertical levels that of Gake et al., both in our own code, with the film's dielectric constants from perturbation theory in r²SCAN, at Γ in one to three of its cells.", "known_error": "In our tests, mostly on vacancies, H and main-group guests in oxides and nitrides, a site's thermodynamic level in HSE06 moved by 0.05 eV in VASP at the same structures (root mean square), by 0.2 in a cell four times as large, and by 0.2 with 60% more starts, which moved a mean of six sites by 0.1. Most hardly moved, and a few by 1 eV or more. Those starts moved HSE06's vertical levels by 0.4 eV, and formation energies in both HSE06 and r²SCAN by 0.2, apart from two sites in Si₃N₄. Where we compared them, HSE06's gaps of such cells lay from about 1.5 eV under measured ones (SiO₂ and AlN) to about 1 over (Nb₂O₅), so whether a level near an edge is in a real film's gap isn't settled.", "check_against_measurements": "In HSE06, eleven vertical levels in amorphous oxides were 0.9 eV from measured absorption, photoemission and detrapping energies (root mean square), which misses our bar of 0.6, though an absorption also has the attraction that these leave out. The error in a change was 1.2 eV, against 2.1 for predicting none. HSE06's thermodynamic levels in two silicate glasses failed against redox potentials in melts: under 80% of pairs were in order, and changes were worse than predicting none. A melt compensates each charge and these cells don't, and the errors follow the defect's charge, by about 1 eV for each unit.", "definitions": "A level is the Fermi level at which two relaxed charges are equal in energy, whatever barrier lies between them. A vertical level keeps the atoms of its first charge, and has no attraction between electron and hole. Each method's edges are its own highest filled and lowest empty levels of the same cell with nothing added. They can be tail states, and they and the film's own traps can lie on the miscoordinated atoms that a fast quench leaves. U is the level at which a charge gains an electron less that at which it loses one. It is given only at sites where every carrier is on or beside the defect, and the spin on the Pd changes in both steps with no bond between anions made or broken, so its mean needn't be the difference of the mean levels. A carrier counts as spread if under about half of it lies in a sphere of 15 atoms' volume. So small a cell can't hold a shallow, hydrogen-like state. A state with no unpaired electron is spin-restricted. Each method has its own state of each charge, which is the lowest that it found, except that one with a spread carrier has to be 0.7 eV lower to count, and one with a carrier trapped elsewhere 0.5 eV. Charges that weren't tried can be lower, as the film itself can trap further carriers. A bond is any contact within 0.45 Å of the covalent radii's sum that no third atom bridges at over 80°. Formation energies have the Fermi level at the method's own valence edge, and exchange atoms with fcc Pd and ω-Ti. They leave out what the glass itself gained, where undoing the defect shows a gain. If the Pd held all the change, its formal valence would be the charge plus 4. An atom's spin or share is that in its Voronoi cell.", "charges_tried": ["+1", "0", "−1", "−2", "−3", "−4"], "site": "2 of 6", "place_angstrom": [9.19, 2.19, 3.0], "bonds_of_the_Ti_that_was_there_in_r2scan": "O at 1.94, O at 1.96, O at 1.97, O at 1.99, O at 2.03, O at 2.06, O at 2.22 Å", "the_host_cells_atoms_by_number_of_bonds_in_r2scan": {"O": {"2": 16, "3": 46, "4": 10}, "Ti": {"5": 8, "6": 26, "7": 2}}, "structure_before_relaxing_made_from_the_r2scan_host": {"lattice_angstrom": [[10.793, -0.065, -0.27], [-0.067, 10.968, -0.284], [-0.276, -0.288, 10.715]], "positions_angstrom": {"O1": [7.68, 6.9, 1.8], "O2": [7.91, 8.21, 5.47], "O3": [10.62, 1.47, -0.19], "O4": [2.48, 8.18, 9.56], "O5": [7.06, 0.1, 5.81], "O6": [9.34, 9.24, 10.44], "O7": [0.48, 2.34, 2.52], "O8": [8.64, 2.74, 4.87], "O9": [9.69, 10.28, 5.7], "O10": [10.11, 0.92, 4.14], "O11": [2.57, 9.88, 7.36], "O12": [8.84, 8.46, 7.78], "O13": [8.07, 4.98, 10.7], "O14": [4.33, 8.24, 6.93], "O15": [4.32, 9.82, 9.29], "O16": [4.97, 2.05, 4.67], "O17": [9.86, 8.01, 3.84], "O18": [8.25, 10.81, 8.24], "O19": [2.88, 0.3, 4.16], "O20": [3.62, 3.24, 7.32], "O21": [2.43, 6.11, 8.13], "O22": [8.29, 9.58, 2.93], "O23": [10.29, 6.23, 5.7], "O24": [3.7, 8.66, 4.06], "O25": [3.19, 6.56, 1.28], "O26": [7.42, 1.4, 3.32], "O27": [0.3, 3.58, 5.52], "O28": [8.16, 3.48, 1.76], "O29": [2.38, 2.29, 10.95], "O30": [8.43, 4.74, 6.47], "O31": [6.6, 2.62, 6.76], "O32": [1.12, 6.57, 0.01], "O33": [5.7, 4.17, 8.3], "O34": [7.05, 7.51, 9.61], "O35": [1.03, 5.68, 3.93], "O36": [1.36, 1.11, 6.26], "O37": [6.39, 9.19, 7.71], "O38": [5.96, 7.65, 3.84], "O39": [5.81, 10.2, 2.46], "O40": [5.01, 2.38, 9.98], "O41": [9.69, 2.17, 7.36], "O42": [9.18, 0.67, 1.75], "O43": [7.97, 2.4, 9.58], "O44": [7.0, 10.34, -0.1], "O45": [4.77, 6.48, 9.31], "O46": [5.75, 0.61, 8.55], "O47": [2.72, 3.16, 4.46], "O48": [0.59, 8.34, 7.14], "O49": [8.39, 5.83, 3.86], "O50": [1.73, 4.38, 1.92], "O51": [5.93, 4.85, 0.42], "O52": [4.22, 0.58, 0.74], "O53": [0.42, 10.17, 2.49], "O54": [2.4, 7.18, 5.72], "O55": [1.58, -0.3, 0.36], "O56": [0.13, 0.1, 8.54], "O57": [4.55, 3.57, 2.22], "O58": [5.46, 7.79, 1.02], "O59": [10.3, 5.99, 1.4], "O60": [1.02, 9.45, 4.84], "O61": [9.71, 6.04, 8.53], "O62": [3.93, 5.65, 4.1], "O63": [3.25, 9.34, 1.69], "O64": [4.84, 5.87, 6.65], "O65": [3.21, 4.57, 9.9], "O66": [4.19, 0.79, 6.79], "O67": [9.92, 4.03, 3.16], "O68": [1.45, 7.81, 3.03], "O69": [10.62, 3.69, 10.07], "O70": [6.11, 4.32, 4.86], "O71": [7.11, 6.44, 7.26], "O72": [6.73, 1.64, 0.95], "Ti73": [6.8, 1.71, 5.08], "Ti74": [9.37, 1.26, 8.88], "Ti75": [3.12, 1.49, 5.43], "Ti76": [2.88, 6.72, -0.52], "Ti77": [1.0, 2.9, 0.78], "Ti78": [0.69, 7.38, 4.84], "Ti79": [9.46, 4.66, 4.98], "Ti80": [4.55, 10.14, 7.52], "Ti81": [5.34, 11.38, 10.14], "Ti82": [0.75, 10.3, 6.89], "Ti83": [3.88, 4.9, 8.06], "Ti84": [4.17, 7.09, 5.09], "Ti85": [10.0, 9.93, 3.7], "Ti86": [7.85, 7.73, 3.62], "Ti87": [5.73, 7.37, 8.01], "Ti88": [4.15, 3.65, 0.41], "Ti89": [4.51, 3.84, 3.96], "Ti90": [1.5, 6.31, 1.97], "Ti91": [8.02, 9.75, 6.44], "Ti92": [6.54, 4.63, 6.6], "Ti93": [3.15, 10.07, -0.01], "Ti94": [9.02, 6.75, 7.08], "Ti95": [10.62, 10.78, 0.53], "Ti96": [1.13, 3.84, 3.64], "Ti97": [7.22, 3.37, 0.14], "Ti98": [9.9, 5.3, 10.18], "Ti99": [4.94, 8.68, 2.54], "Ti100": [7.38, 0.04, 2.01], "Ti101": [5.18, 2.3, 7.91], "Ti102": [2.29, 7.95, 7.55], "Ti103": [6.54, 6.63, 0.21], "Ti104": [10.45, 1.89, 5.76], "Ti105": [2.18, 9.62, 3.31], "Ti106": [7.88, 9.18, 9.34], "Ti107": [8.73, 5.3, 2.02], "Pd108": [9.19, 2.19, 3.0]}}, "gap_in_hse06_ev": 4.27, "gap_in_r2scan_ev": 3.01, "levels": [{"charges": "+1/0", "above_valence_edge_in_hse06_ev": 1.43, "below_conduction_edge_in_hse06_ev": 2.85, "above_valence_edge_in_r2scan_ev": 0.64}, {"charges": "0/−1", "above_valence_edge_in_hse06_ev": 2.52, "below_conduction_edge_in_hse06_ev": 1.75, "above_valence_edge_in_r2scan_ev": 1.75}, {"charges": "−1/−2", "above_valence_edge_in_hse06_ev": 2.14, "below_conduction_edge_in_hse06_ev": 2.13, "above_valence_edge_in_r2scan_ev": 1.63}, {"charges": "−2/−3", "above_valence_edge_in_hse06_ev": 3.52, "below_conduction_edge_in_hse06_ev": 0.75, "above_valence_edge_in_r2scan_ev": 2.75}, {"charges": "−3/−4", "above_valence_edge_in_hse06_ev": 3.92, "below_conduction_edge_in_hse06_ev": 0.35, "above_valence_edge_in_r2scan_ev": 3.01}, {"charges": "0/−2", "above_valence_edge_in_hse06_ev": 2.33, "below_conduction_edge_in_hse06_ev": 1.94, "above_valence_edge_in_r2scan_ev": 1.69}], "vertical_levels": [{"from_charge": "+1", "to_charge": "0", "above_valence_edge_in_hse06_ev": 3.33, "below_conduction_edge_in_hse06_ev": 0.94}, {"from_charge": "0", "to_charge": "−1", "above_valence_edge_in_hse06_ev": 3.65, "below_conduction_edge_in_hse06_ev": 0.62}, {"from_charge": "−1", "to_charge": "0", "above_valence_edge_in_hse06_ev": 1.06, "below_conduction_edge_in_hse06_ev": 3.21}, {"from_charge": "−1", "to_charge": "−2", "above_valence_edge_in_hse06_ev": 3.65, "below_conduction_edge_in_hse06_ev": 0.62}, {"from_charge": "−2", "to_charge": "−1", "above_valence_edge_in_hse06_ev": 0.76, "below_conduction_edge_in_hse06_ev": 3.51}, {"from_charge": "−3", "to_charge": "−2", "above_valence_edge_in_hse06_ev": 2.35, "below_conduction_edge_in_hse06_ev": 1.92}, {"from_charge": "−4", "to_charge": "−3", "above_valence_edge_in_hse06_ev": 2.65, "below_conduction_edge_in_hse06_ev": 1.63}], "u_by_charge_in_hse06_ev": {"−1": -0.38, "−2": 1.37, "−3": 0.41}, "states_in_hse06": [{"charge": "+1", "unpaired_electrons": 1, "carriers": "on or beside the defect", "lowest_of_the_charges_tried_at_fermi_levels": "below 1.43 eV", "formation_energy_in_r2scan_ev": 8.69, "correction_included_in_hse06_ev": 0.08, "bonds_of_the_added_Pd": "O at 1.96, O at 1.98, O at 1.99, O at 2.01, O at 2.21, O at 2.34 Å", "new_bonds_between_anions": ["O8–O10 at 1.42 Å"], "atoms_with_most_spin": [{"atom": "Pd108", "spin": 0.63}, {"atom": "O7", "spin": 0.16, "from_the_added_atom_angstrom": 2.2, "bonds": "Ti at 1.90, Ti at 1.92, Pd at 2.21 Å"}], "other_minima": [{"uncorrected_energy_over_this_in_hse06_ev": 0.22, "unpaired_electrons": 1, "carriers": "some trapped elsewhere in the film"}, {"uncorrected_energy_over_this_in_hse06_ev": 0.47, "unpaired_electrons": 1, "carriers": "some trapped elsewhere in the film"}, {"uncorrected_energy_over_this_in_hse06_ev": 0.74, "unpaired_electrons": 1}], "unpaired_electrons_tried_in_either_method": [1, 3, 5], "starts": {"HSE06": 4, "r²SCAN": 17}, "largest_force_ev_per_angstrom": 0.02, "relaxed_positions_of_atoms_that_moved_over_0.15_angstrom": {"O2": [7.95, 8.01, 5.6], "O5": [6.83, -0.36, 5.94], "O7": [0.65, 2.26, 2.59], "O8": [9.24, 1.53, 5.44], "O9": [9.7, 10.03, 5.63], "O10": [9.96, 1.05, 4.32], "O11": [2.71, 9.96, 7.21], "O15": [4.27, 9.95, 9.21], "O16": [4.84, 2.12, 4.46], "O19": [2.9, 0.28, 3.97], "O22": [8.17, 9.5, 3.16], "O23": [10.35, 6.46, 5.83], "O26": [7.26, 1.36, 3.66], "O27": [0.34, 3.63, 5.67], "O28": [8.36, 3.48, 1.61], "O30": [8.49, 4.56, 6.19], "O31": [6.59, 2.52, 6.52], "O33": [5.82, 4.1, 8.17], "O35": [0.83, 5.66, 4.05], "O36": [1.58, 1.12, 6.15], "O37": [6.44, 9.14, 7.86], "O41": [9.82, 2.66, 7.76], "O42": [9.07, 0.44, 1.85], "O45": [4.9, 6.39, 9.24], "O48": [0.72, 8.57, 7.42], "O50": [1.61, 4.4, 2.03], "O56": [0.13, 0.54, 8.06], "O57": [4.44, 3.74, 2.19], "O66": [4.49, 0.78, 6.48], "O67": [9.86, 3.96, 3.35], "O70": [6.04, 4.43, 4.79], "O71": [7.19, 6.26, 7.33], "O72": [6.65, 1.72, 1.07], "Ti73": [6.32, 1.25, 5.22], "Ti75": [3.17, 1.45, 5.24], "Ti79": [9.77, 4.89, 5.03], "Ti80": [4.68, 10.16, 7.46], "Ti82": [0.89, 10.3, 6.72], "Ti92": [6.63, 4.57, 6.45], "Ti100": [7.23, 0.28, 2.15], "Ti104": [10.76, 2.03, 6.39], "Pd108": [9.28, 2.16, 2.81]}}, {"charge": "0", "unpaired_electrons": 0, "carriers": "on or beside the defect", "lowest_of_the_charges_tried_at_fermi_levels": "above 1.43 eV and below 2.33 eV", "formation_energy_in_r2scan_ev": 9.33, "bonds_of_the_added_Pd": "O at 1.91, O at 1.92, O at 1.96, O at 1.99, O at 2.00, O at 2.07 Å", "other_minima": [{"uncorrected_energy_over_this_in_hse06_ev": 0.78, "unpaired_electrons": 0}, {"uncorrected_energy_over_this_in_hse06_ev": 0.95, "unpaired_electrons": 2, "carriers": "some trapped elsewhere in the film"}], "unpaired_electrons_tried_in_either_method": [0, 2, 4], "starts": {"HSE06": 3, "r²SCAN": 17}, "largest_force_ev_per_angstrom": 0.04, "relaxed_positions_of_atoms_that_moved_over_0.15_angstrom": {"O2": [7.83, 8.38, 5.32], "O7": [0.95, 2.14, 2.46], "O8": [8.26, 2.99, 4.72], "O10": [9.82, 1.0, 4.19], "O13": [8.16, 4.76, 10.72], "O20": [3.6, 3.28, 7.48], "O22": [8.37, 9.53, 2.78], "O26": [7.28, 1.08, 3.4], "O27": [0.16, 3.49, 5.42], "O28": [7.82, 3.56, 1.95], "O29": [2.53, 2.34, 10.86], "O35": [0.87, 5.62, 3.89], "O38": [6.05, 7.6, 3.66], "O39": [5.85, 10.06, 2.35], "O41": [9.58, 2.13, 7.27], "O48": [0.6, 8.43, 7.42], "O54": [2.25, 7.19, 5.81], "O62": [3.78, 5.68, 4.17], "O67": [9.95, 3.85, 2.96], "O69": [10.76, 3.66, 10.02], "O70": [5.96, 4.44, 4.89], "Ti77": [1.19, 2.84, 0.72], "Ti78": [0.64, 7.25, 4.72], "Ti84": [3.95, 7.09, 5.21], "Ti88": [4.27, 3.75, 0.43], "Ti96": [1.09, 3.6, 3.52], "Ti100": [7.45, -0.11, 1.94], "Ti102": [2.28, 8.01, 7.69], "Pd108": [8.79, 2.22, 3.05]}}, {"charge": "−1", "unpaired_electrons": 1, "carriers": "on or beside the defect", "formation_energy_in_r2scan_ev": 11.08, "correction_included_in_hse06_ev": -0.03, "bonds_of_the_added_Pd": "O at 1.95, O at 1.99, O at 2.01, O at 2.13, O at 2.14, O at 2.24 Å", "atoms_with_most_spin": [{"atom": "Pd108", "spin": 0.62}, {"atom": "O10", "spin": 0.15, "from_the_added_atom_angstrom": 2.1, "bonds": "Ti at 1.87, Ti at 1.90, Pd at 2.14 Å"}], "other_minima": [{"uncorrected_energy_over_this_in_hse06_ev": 0.63, "unpaired_electrons": 3}], "unpaired_electrons_tried_in_either_method": [1, 3], "starts": {"HSE06": 2, "r²SCAN": 18}, "largest_force_ev_per_angstrom": 0.036, "relaxed_positions_of_atoms_that_moved_over_0.15_angstrom": {"O8": [8.65, 2.69, 5.22], "O28": [8.11, 3.6, 1.63], "O41": [9.9, 2.14, 7.47], "O42": [9.2, 0.37, 1.73], "Pd108": [9.44, 2.09, 2.62]}}, {"charge": "−2", "unpaired_electrons": 0, "carriers": "on or beside the defect", "lowest_of_the_charges_tried_at_fermi_levels": "above 2.33 eV and below 3.52 eV", "formation_energy_in_r2scan_ev": 12.71, "correction_included_in_hse06_ev": 0.02, "bonds_of_the_added_Pd": "O at 1.92, O at 2.01, O at 2.04, O at 2.08 Å", "other_minima": [{"uncorrected_energy_over_this_in_hse06_ev": 0.41, "unpaired_electrons": 2}], "unpaired_electrons_tried_in_either_method": [0, 2], "starts": {"HSE06": 2, "r²SCAN": 17}, "largest_force_ev_per_angstrom": 0.042, "relaxed_positions_of_atoms_that_moved_over_0.15_angstrom": {"O2": [7.71, 8.35, 5.36], "O5": [7.16, 0.19, 5.91], "O7": [0.74, 2.23, 2.56], "O8": [8.56, 2.74, 5.02], "O10": [10.05, 0.76, 4.19], "O26": [7.16, 1.22, 3.39], "O27": [0.19, 3.56, 5.42], "O28": [7.83, 3.64, 1.89], "O39": [5.86, 10.0, 2.33], "O42": [9.19, 0.58, 1.58], "O58": [5.36, 7.71, 0.92], "O67": [9.94, 4.15, 3.02], "Ti79": [9.31, 4.54, 4.92], "Ti104": [10.34, 1.84, 5.64], "Pd108": [9.51, 2.46, 2.23]}}, {"charge": "−3", "unpaired_electrons": 1, "carriers": "on or beside the defect", "lowest_of_the_charges_tried_at_fermi_levels": "above 3.52 eV and below 3.92 eV", "formation_energy_in_r2scan_ev": 15.45, "correction_included_in_hse06_ev": 0.12, "bonds_of_the_added_Pd": "O at 2.08, O at 2.10, O at 2.26, O at 2.27 Å", "atoms_with_most_spin": [{"atom": "Pd108", "spin": 0.75}], "other_minima": [{"uncorrected_energy_over_this_in_hse06_ev": 0.75, "unpaired_electrons": 3, "carriers": "some trapped elsewhere in the film"}], "unpaired_electrons_tried_in_either_method": [1, 3], "starts": {"HSE06": 2, "r²SCAN": 18}, "largest_force_ev_per_angstrom": 0.016, "relaxed_positions_of_atoms_that_moved_over_0.15_angstrom": {"O5": [7.17, 0.16, 5.92], "O6": [9.44, 9.1, 10.34], "O7": [0.94, 2.22, 2.56], "O8": [8.58, 2.72, 5.06], "O10": [10.09, 0.76, 4.19], "O26": [7.16, 1.23, 3.41], "O28": [7.73, 3.76, 1.89], "O39": [5.85, 10.03, 2.33], "O42": [9.19, 0.36, 1.6], "O67": [9.94, 4.19, 3.07], "Ti79": [9.35, 4.53, 4.9], "Ti104": [10.35, 1.84, 5.65], "Pd108": [9.47, 2.34, 2.24]}}, {"charge": "−4", "unpaired_electrons": 0, "carriers": "on or beside the defect", "lowest_of_the_charges_tried_at_fermi_levels": "above 3.92 eV", "formation_energy_in_r2scan_ev": 18.46, "correction_included_in_hse06_ev": 0.2, "bonds_of_the_added_Pd": "O at 2.12, O at 2.20, O at 2.47, Ti at 2.50 Å", "other_minima": [{"uncorrected_energy_over_this_in_hse06_ev": -0.09, "unpaired_electrons": 2, "carriers": "some trapped elsewhere in the film"}, {"uncorrected_energy_over_this_in_hse06_ev": 0.31, "unpaired_electrons": 0}], "unpaired_electrons_tried_in_either_method": [0, 2], "starts": {"HSE06": 3, "r²SCAN": 16}, "largest_force_ev_per_angstrom": 0.024, "relaxed_positions_of_atoms_that_moved_over_0.15_angstrom": {"O2": [8.04, 8.13, 5.49], "O3": [10.52, 1.43, -0.05], "O6": [9.5, 9.09, 10.28], "O7": [0.91, 2.25, 2.57], "O8": [8.59, 2.69, 5.05], "O9": [9.73, 10.33, 5.99], "O10": [10.12, 0.66, 4.23], "O17": [9.88, 8.0, 3.61], "O22": [8.08, 9.51, 3.12], "O26": [7.24, 1.24, 3.4], "O28": [7.65, 3.82, 1.94], "O39": [5.78, 10.12, 2.32], "O42": [9.31, -0.05, 1.9], "O43": [7.93, 2.41, 9.43], "O48": [0.62, 8.46, 7.35], "O53": [0.63, 10.11, 2.31], "O55": [1.7, -0.24, 0.28], "O56": [0.29, 0.21, 8.67], "O59": [10.3, 6.02, 1.25], "O69": [10.68, 3.61, 9.96], "O72": [6.88, 1.59, 0.93], "Ti78": [0.6, 7.3, 4.67], "Ti79": [9.34, 4.44, 4.86], "Ti82": [0.77, 10.41, 7.0], "Ti85": [9.95, 9.98, 3.27], "Ti95": [10.71, 10.64, 0.4], "Ti104": [10.35, 1.78, 5.65], "Pd108": [9.24, 2.53, 1.37]}}]}